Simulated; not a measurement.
{"formula": "Zn2GeSiN4", "space_group": "I-4", "property": "barrier to an ion's migration", "of": {"ion": "Zn", "charge": 2, "mechanism": "interstitial", "path": "the easiest that leads in all three directions"}, "method": {"name": "r²SCAN in a supercell, on paths from nudged elastic bands in the learned potential PET-MAD", "program": "The DFT code, with UPET 0.3.1 and ASE 3.30 for the paths", "known_error": "For insulators' own interstitials we have compared only four barriers with measurements, and plain r²SCAN was 0.2 to 0.4 eV too low for F in three fluorites, and 0.06 for Ag in AgBr."}, "notes": ["The barrier is the least energy, above the lowest form of one isolated interstitial, at which the hops that were found join into one network in three directions. The energy to make the interstitial, its binding to other defects, and zero-point motion are left out.", "The supercell has 64 atoms and repeats every 9.0 Å, with the crystal's lattice held. The interstitial is made by adding Zn²⁺, against a uniform background charge, so no polaron goes with it.", "The potential's own figures, the hops' lengths, the neighbours at the saddle and the size corrections come from structures that the learned potential PET-MAD relaxed and DFT didn't. The potential was trained on r²SCAN, and has no notion of charge.", "Each energy has its own size correction, for the strain between the defect and its periodic copies, which the potential finds in a cell of 320 atoms.", "The search follows a limited number of forms and hops, and can miss a lower path.", "Fixed settings of the search for hops, unless a run says otherwise: BFGS relaxes the defect's forms to 0.015 eV/Å or for 150 steps, whichever comes first. Each hop is first relaxed halfway along, in up to 5 of the roomiest ways past the atoms in between. Only hops that may bear on a barrier, and a few more, get a band, by one of those ways. Another way gets one only if its middle lies below that band's top, so a lower way can be missed. A band starts with 5 to 9 images between its ends, and has springs of 1 eV/Å² and the improved tangent. FIRE moves it to 0.3 eV/Å or for 25 steps, and then, with its top image climbing and looser limits for the others, to 0.04 eV/Å or for 80 steps. A band that passes a resting place is split there. A top image that hasn't settled is then moved on its own, by BFGS. A hop is given up if its ends relax to other places, if over 0.12 eV/Å is left on its top image, or if an atom jumps over 2.2 Å between images. In a larger cell BFGS relaxes each form and saddle to 0.01 eV/Å or for 110 steps, with a saddle kept from moving along its unstable mode, or along its band if none is found. It counts as lost there if its fastest atom's distance to one of its 4 nearest neighbours changes by over 0.3 Å. Any band still running 120 minutes into the search is stopped, and so is any relaxation at 180 minutes.", "Fixed settings of the denser bands in PET-MAD: up to 12 hops that still have no saddle, and may decide the easiest path or the barrier that was asked for, get such bands from two starts, and keep the lower. Those have 7 to 35 images between their ends, whatever number the run has set, and springs of 5 eV/Å². FIRE moves them whole for up to 250 steps, and only then do their top images climb, by BFGS. They are given up 220 minutes into the search, and in this potential the search's other two limits on time are 180 minutes longer than usual.", "Fixed settings of DFT's correction of a hop: it takes up to 10 quasi-Newton steps, which start from the potential's force constants and move no atom over 0.2 Å. They end once the next is predicted to change the energy by under 0.02 eV, or 0.06 after the last that is allowed, and that change is added. A saddle whose first forces reach 0.15 eV/Å (rms) is also tested by a step off it, if any step is left.", "The remaining notes are on the crystal's structure and ground state.", "The gap in r²SCAN is typically 20 to 30% too narrow, by our tests."], "values": {"barrier_in_all_three_directions_eV": 0.99, "hops_calculated_in_DFT": [{"between": "form A and form B", "length_Å": 2.59, "direction": "in the bc plane", "saddle_above_the_lowest_form_eV": 0.99}], "energy_above_the_lowest_form_eV": {"form A": 0.0, "form B": 0.15}, "neighbours_of_the_moving_ion": {"at_the_limiting_saddle": "2 N at 1.85 to 2.15 Å, 3 more N at 2.23 to 2.46 Å and 1 Si at 2.51 Å", "nearest_other_atom_there": "Zn at 2.22 Å", "nearest_N_there_had_they_not_moved": "1.71 to 2.22 Å"}, "size_correction_in_the_barrier_eV": 0.06, "by_the_learned_potential_alone": {"barrier_in_all_three_directions_eV": 1.01, "energies_along_the_limiting_hop_without_size_correction_eV": [0.0, 0.18, 0.5, 0.79, 0.95, 0.61, 0.09], "limiting_hop_bows_by_Å": 0.4}}, "structure": {"cell": {"a": 4.496, "c": 8.515}, "sites": [["Zn", "2a", 0, 0, 0], ["Zn", "2c", 0, 0.5, 0.25], ["Ge", "2b", 0, 0, 0.5], ["Si", "2d", 0, 0.5, 0.75], ["N", "8g", 0.2059, 0.2607, 0.6299]], "relaxed_in": "r²SCAN", "starting_structure": "a calculated one from the Open Quantum Materials Database"}, "ground_state": {"method": "r²SCAN", "program": "dft", "energy_above_hull_meV_per_atom": 9, "magnetic_order": "none"}, "notes_on_the_results": {"notes": ["As the potential relaxes it, without DFT, the interstitial can rest in several forms. Form A is at (0.00, 0.00, 0.20), with 4 N at 1.90 to 2.05 Å, 2 Si at 2.44 Å, 1 Ge at 2.65 Å and 3 Zn at 2.28 to 2.47 Å. Form B, which is 0.10 eV higher, is at (0.00, 0.50, 0.05), with 4 N at 1.93 to 2.05 Å, 2 Ge at 2.47 Å, 1 Si at 2.61 Å and 3 Zn at 2.28 to 2.46 Å.", "For the saddle, DFT's energy is that of a structure which the potential relaxed and DFT didn't, since DFT's forces on it were already small. The path also needs 2 other kinds of hop, with lower saddles, which this calculation left to the potential.", "On the potential's interstitial and saddle, r²SCAN found forces of 0.09 eV/Å (rms). Relaxing the interstitial in r²SCAN moved atoms by up to 0.11 Å. That took 1 step for the interstitial.", "Of 16 candidate hops, the potential has a finished band for 14. The search dropped 2 of the 16 beforehand, for lying over about 5 eV halfway or for sliding to another resting place. With no correction for the cell's size, it has the limiting hop's top at 0.95 eV. The lowest hops that this calculation left to the potential are one from form A to form A, in which 2 atoms move together, by 1.69 and 1.69 Å, with its top at 0.15 eV; one from form B to form B, in which 2 atoms move together, by 1.71 and 1.71 Å, at 0.35 eV; one from form A to form A, in which 2 atoms move together, by 2.29 and 2.29 Å, at 0.79 eV.", "The easiest path, which crosses the crystal in the ab plane, takes 0.60 eV, by a calculation that rests partly on structures which only the potential relaxed.", "In the supercell the potential has 0.79 eV for the saddle that limits its own easiest path, and on the same structures, with no atom moved, a second potential, PET-OMat, has 0.50 eV."]}, "run_times": {"this_property": ["The learned potential PET-MAD, relaxations and nudged elastic bands for an interstitial's hops, then single points of the smaller cell in PET-OMat (65 atoms, at least 14 paths, minima and saddles relaxed again with 321 atoms): 25 min on 16 vCPUs (Intel Xeon).", "The learned potential PET-MAD, finite-difference Hessian to precondition DFT's steps, 3 runs (65 atoms): 35 to 39 s each on 4 vCPUs (Intel Xeon), summing to 1.9 min.", "r²SCAN single point, 5 runs (65 atoms, 1 k-point, charged cell): 14 to 19 s each on 4 vCPUs (AMD EPYC), summing to 86 s.", "Together these used 6.9 vCPU-hours."]}}